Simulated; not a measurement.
{"step": "Ta(NH)Br* → Ta(HBr)N*", "face": "ε-TaN(10-11)", "about": "Part of a network of reactions for the thermal atomic layer deposition of TaN on itself. The slab was cut from the crystal at rev-vdW-DF2's lattice (a = 5.210, c = 2.913 Å), and is 9.2 Å thick, with its lowest 58% of atoms held and N outermost. In rev-vdW-DF2 it had the lowest surface energy of 12 endings with the film's own formula, of 4 low-index faces that aren't polar, each in its smallest cell. In rev-vdW-DF2's tests of this slab with Cl, CO and an adatom, a finer k-mesh than the energies' moved an energy of adsorption by up to 0.02 eV (0.7%), a wider cell (where the site was the same) by 0.006 eV (0.3%), and more held layers by 0.03 eV (1.1%), where the percentages are of those energies' mean size. Vibrations are taken on a rigid slab, so by the reduced mass the stretch of a bond to one of its N, other than H's, can be a quarter or more too low. The film is taken to be this form of the crystal, though it may grow in another, or be amorphous.", "method": "Plane-wave PAW DFT in our DFT code. rev-vdW-DF2 made the structures and vibrations, from starts that learned potentials proposed, and r²SCAN+rVV10, optB88-vdW and RPBE are single points on those structures. optB88-vdW is close kin to rev-vdW-DF2, so their agreement shows little, and RPBE has no dispersion, so it binds large fragments too weakly. A star marks what is adsorbed. Each fragment is alone in its cell on a clean face, where a film that grows is crowded and rough. Energies are electronic, with no zero-point energy unless they say so. The slab is Ta48N48, with its lowest 56 atoms held, in a cell of 1.12 nm² by 27.5 Å, with a dipole correction. Its k-mesh is 2×2 shifted for structures and 3×3 shifted for energies, which are extrapolated from a Gaussian smearing of 0.2 eV. Each energy had a search for lower electronic states. rev-vdW-DF2's also tested for a magnet, and the other methods have spin only where it found one. Wavenumbers are with the slab held still, so by the reduced mass the stretch of a bond to one of its atoms is too low, by up to about half where that atom is much the lighter. Reactants and products are each at their lowest found, and apart, from runs that aren't among those timed here. Atoms count as bonded within 1.22 times the sum of their covalent radii plus 0.1 Å, and hollows of different stacking aren't told apart.", "search": "The learned potential PET-MAD began 18 scans and 40 guesses with the bonds half made, and refined the lowest, which it also tried at 24 other places. Another learned potential climbed from 32 copies of the lowest tops. DFT tried 3 of the lowest paths, and a lower one may exist. Moves between sites and conformers are taken to be faster than the step. One calculator jumped between all these structures, which is the likely cause of any warning on its trajectory's energy.", "known_errors": ["Against 15 barriers of small molecules on Ru, Rh, Ir and NiAl, derived from measurements (three are those of functionals that match molecular beams, one of them RPBE), the mean absolute error was 0.41 eV (46% of the mean size) in rev-vdW-DF2, 0.50 (55%) in r²SCAN+rVV10, 0.35 (39%) in optB88-vdW and 0.16 (18%) in RPBE. On average rev-vdW-DF2 put the 7 from the gas 0.56 eV (77%) too low, the 5 splittings on the surface 0.29 eV (31%) too low and the 3 recombinations 0.28 eV (22%) too high. In rev-vdW-DF2, 29 differences between them of over 0.2 eV (0.87 on average) were 58% off, and 86% had the right sign. So rev-vdW-DF2 missed our pass mark (0.2 eV and 25%, with differences under 50% off and 85% right in sign). RPBE met it. Trends between faces are barely tested. No measured case had a halogen, a precursor or a large ligand, or was on Mo or a silicide.", "In all 26 whole reactions that were checked against tabulated enthalpies (of metal halides, carbonyls and RuO₄), all four methods put the way from the gaseous precursor to the film too far uphill, by a mean 1.6 to 1.9 eV a molecule (47% to 57% of the mean size). Their spread doesn't show this error, and how it's shared among the steps is unknown.", "A random 162 steps were searched again on PET-MAD alone, about three times as hard and from another seed. In rev-vdW-DF2 its top was over 0.1 eV lower (about 14% of a typical barrier) in 24, and that much higher in 11. Only 10 of the lower ones were converged saddles that lead to the products, and those were at most 0.5 eV lower.", "As a test of the program alone, VASP made r²SCAN+rVV10 single points on the same structures for 1099 steps of smaller fragments without spin. Its barriers differed from our DFT code's by a mean 0.004 eV (0.6% of their mean size), and by at most 0.03."], "outcome": "The top is a saddle that was converged on DFT's forces, with a negative curvature along its mode. DFT relaxations from its two sides gave the structures before and after it. Those could stop at 0.05 eV/Å, so either may be a shelf and no true minimum.", "top_above_the_reactants_eV": {"rev-vdW-DF2": 2.72, "r²SCAN+rVV10": 3.0, "optB88-vdW": 2.82, "RPBE": 3.02, "range": "0.30 eV, 10% of their mean size (0.28 eV without RPBE)"}, "reaction_energy_eV": {"rev-vdW-DF2": 2.31, "r²SCAN+rVV10": 2.52, "optB88-vdW": 2.32, "RPBE": 2.49, "range": "0.21 eV, 9% of their mean size (0.21 eV without RPBE)", "signs": "agree"}, "rates": {"about": "By transition-state theory, at kT/h over the highest in free energy of the top and the two sides, with no tunnelling, diffusion or count of equivalent paths. Where two fragments meet, a constant is per site, and is to be multiplied by both coverages. The adsorbate's atoms vibrate harmonically on a rigid slab, with imaginary modes and those under 50 cm⁻¹ raised to that, which understates the entropy of what is loosely bound.", "°C": [200, 300, 400], "forward": {"rev-vdW-DF2_zero_point_change_to_the_top_eV": -0.15, "rev-vdW-DF2_prefactor_over_the_top_at_300_°C_per_s": "1.1e+13", "log10_rate_constant_per_s": {"rev-vdW-DF2": [-14.4, -9.5, -6.1], "r²SCAN+rVV10": [-17.4, -12.0, -8.2], "optB88-vdW": [-15.5, -10.4, -6.9], "RPBE": [-17.6, -12.2, -8.4], "range": [3.2, 2.7, 2.3], "range_without_RPBE": [3.0, 2.5, 2.1]}}, "backward": {"rev-vdW-DF2_zero_point_change_to_the_top_eV": -0.05, "rev-vdW-DF2_prefactor_over_the_top_at_300_°C_per_s": "3.3e+12", "log10_rate_constant_per_s": {"rev-vdW-DF2": [8.6, 9.3, 9.8], "r²SCAN+rVV10": [7.8, 8.6, 9.2], "optB88-vdW": [7.6, 8.5, 9.1], "RPBE": [7.3, 8.2, 8.9], "range": [1.3, 1.1, 0.9], "range_without_RPBE": [1.0, 0.8, 0.7]}}}, "in_rev-vdW-DF2": {"apart": {"Ta(NH)Br*": "Ta to 1 N and 4 Ta; N to 2 Ta", "Ta(HBr)N*": "Ta to 1 N and 4 Ta; N to 2 Ta"}, "along_the_path": {"before": {"eV_against_the_top_on_the_structures_mesh": -2.39, "parting_N3–H4_Å": 1.04, "forming_Br2–H4_Å": 3.83, "bonded": "Ta to 2 N and 4 Ta; N to 2 Ta"}, "top": {"eV_against_the_top_on_the_structures_mesh": 0.0, "parting_N3–H4_Å": 2.39, "forming_Br2–H4_Å": 1.48, "bonded": "Ta to 2 N and 4 Ta; N to 2 Ta"}, "after": {"eV_against_the_top_on_the_structures_mesh": -0.23, "parting_N3–H4_Å": 4.68, "forming_Br2–H4_Å": 1.58, "bonded": "Ta to 2 N and 4 Ta; N to 2 Ta"}}, "at_the_top": {"bonds_to_the_slab_Å": {"Ta1–N(s)": [2.02, 2.08], "Ta1–Ta(s)": [2.71, 3.01, 3.22, 3.26], "N3–Ta(s)": [2.06, 2.15]}, "own_bonds_Å": {"Ta1–Br2": 2.71, "Ta1–N3": 2.01, "Br2–H4": 1.48}, "bader_charge_e": -0.02, "bader_charges_e": {"Ta1": 1.45, "Br2": -0.2, "N3": -1.46, "H4": 0.18}, "work_function_eV": {"clean": 4.28, "with_it": 3.67}, "d_band_centre_of_the_bonded_atoms_when_clean_eV": 0.92, "largest_move_of_a_slab_atom_Å": 0.18, "wavenumbers_cm-1": "130i 19 60 101 150 185 202 280 311 497 634 1966", "structure_Å": "Ta1 0.00 0.00 0.98; Br2 -0.20 1.28 3.36; N3 -1.58 1.16 0.54; H4 -1.38 1.96 2.78; Ta(s) -1.48 0.03 -1.28; Ta(s) 0.54 -2.59 -0.87; Ta(s) 0.50 2.64 -0.87; N(s) 0.57 0.58 -0.94; Ta(s) 2.64 0.00 -0.46; N(s) -0.97 -1.57 0.17; Ta(s) -2.59 2.63 -0.48"}}, "run_times": ["a search for a fragment's poses with the learned potential PET-MAD (100 atoms): 408 s on 16 vCPUs (AMD EPYC).", "a search for a step's saddles with the learned potential PET-MAD (100 atoms): 1,109 s on 16 vCPUs (AMD EPYC).", "rev-vdW-DF2 search for a saddle and its ends in our DFT code, with the learned potential PET-MAD choosing the steps (100 atoms): 2,893 s on 16 vCPUs (AMD EPYC).", "rev-vdW-DF2 relaxation of a slab in our DFT code (96 atoms): 72 s on 16 vCPUs (AMD EPYC).", "rev-vdW-DF2 single point on a slab in our DFT code, with a search for lower electronic states, 3 runs (96 to 100 atoms): 88 to 1,819 s each on 16 vCPUs (AMD EPYC, Intel Xeon).", "r²SCAN+rVV10 single point on a slab in our DFT code, with a search for lower electronic states, 2 runs (96 to 100 atoms): 272 to 280 s each on 16 vCPUs (AMD EPYC).", "optB88-vdW single point on a slab in our DFT code, with a search for lower electronic states, 2 runs (96 to 100 atoms): 105 to 127 s each on 16 vCPUs (AMD EPYC, Intel Xeon).", "RPBE single point on a slab in our DFT code, with a search for lower electronic states, 2 runs (96 to 100 atoms): 100 to 103 s each on 16 vCPUs (AMD EPYC, Intel Xeon).", "searches for saddles and their ends with a learned potential, and not DFT (100 atoms): 52 s on one shared H100.", "rev-vdW-DF2 force constants of an adsorbate by finite differences in our DFT code (100 atoms): 778 s on 16 vCPUs (Intel Xeon)."]}